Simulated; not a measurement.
{"formula": "AgInSnSe3", "space_group": "Cmcm", "property": "orbital make-up of the electronic states", "method": {"name": "r²SCAN+rVV10, with Löwdin's projections of the states", "program": "our DFT code", "known_error": "In our tests on 61 crystals, our DFT code and VASP agreed within 0.05 eV on a centre and 1 point on a share nine times in ten, but another choice of orbitals often changes a share by 10 to 60% of itself, and typically moves a centre by 0.1 eV, or by 0.3 for an early metal's d and 0.7 for a metal's p."}, "notes": ["Our DFT code projects the states on free atoms' orbitals, made orthogonal by Löwdin's method, and our own script averages over energy, so counts and shares are approximate.", "A shell's centre is the mean energy of the middle 80% of its filled states, over all its element's atoms, and its marks are the means around their 10% and 90% points. Its count includes its share of the bonds, so a formally empty shell has one too.", "Energies are from the valence-band top, and states are counted down to −12 eV, or −17 for In 5s, In 5p, Sn 5s, Sn 5p and Se 4p. A shell may have gaps between its marks, so its centre is a mean and needn't be a level. Weight in a distant band can pull a mark far out, and the centre too.", "The shares of the highest filled and the lowest empty state are means over any states that are degenerate with them. Those within 0.3 eV can differ, since a flatter band nearby can outweigh that state.", "The rest of the states lies in shells that aren't named, such as most elements' outer s, or in no orbital, as between the atoms. Most metals' empty p shells aren't projected on, so their neighbours' counts and shares take in part of that weight.", "These states are calculated without spin–orbit coupling, which would split In 5p, Se 4p and Sn 5p.", "The remaining notes are on the crystal's structure and ground state.", "r²SCAN+rVV10 puts Cu's and Ag's filled d levels too high, so such a compound's gap is typically 0.6 to 1.1 eV too narrow, and can close."], "structure": {"cell": {"a": 3.923, "b": 13.795, "c": 10.978}, "sites": [["Ag", "4c", 0, 0.343, 0.25], ["In", "4a", 0, 0, 0], ["Sn", "4c", 0, 0.6805, 0.25], ["Se", "4c", 0, 0.0409, 0.25], ["Se", "8f", 0, 0.3643, 0.0191]], "relaxed_in": "r²SCAN+rVV10", "starting_structure": "a calculated one from the Open Quantum Materials Database"}, "values": {"filled_shells": {"Ag 4d": {"electrons_per_atom": 9.8, "centre_eV": -4.31, "lower_mark_eV": -5.0, "upper_mark_eV": -3.0}, "In 5s": {"electrons_per_atom": 1.0, "centre_eV": -6.23, "lower_mark_eV": -12.5, "upper_mark_eV": -3.5}, "In 5p": {"electrons_per_atom": 1.6, "centre_eV": null, "lower_mark_eV": null, "upper_mark_eV": -1.8}, "Sn 5s": {"electrons_per_atom": 1.8, "centre_eV": -6.31, "lower_mark_eV": -8.7, "upper_mark_eV": -1.0}, "Sn 5p": {"electrons_per_atom": 1.9, "centre_eV": null, "lower_mark_eV": null, "upper_mark_eV": -1.4}, "Se 4p": {"electrons_per_atom": 4.6, "centre_eV": -2.8, "lower_mark_eV": -5.8, "upper_mark_eV": -0.8}}, "shares_within_0.3_eV_of_the_valence_band_top_percent": {"Se 4p": 58, "Sn 5s": 13, "Ag 4d": 13, "Sn 5p": 10, "In 5p": 1, "the rest": 4}, "shares_within_0.3_eV_of_the_conduction_band_bottom_percent": {"Sn 5p": 33, "Se 4p": 31, "In 5s": 11, "Ag 4d": 3, "In 5p": 2, "Sn 5s": 2, "the rest": 19}, "shares_of_the_highest_filled_state_percent": {"Se 4p": 60, "Ag 4d": 14, "Sn 5s": 12, "Sn 5p": 10, "In 5p": 1, "the rest": 3}, "shares_of_the_lowest_empty_state_percent": {"In 5s": 36, "Se 4p": 33, "Sn 5p": 15, "Sn 5s": 4, "the rest": 11}}, "ground_state": {"method": "r²SCAN+rVV10", "program": "our DFT code", "energy_above_hull_meV_per_atom": 44, "magnetic_order": "none"}, "notes_on_the_results": {"notes": ["Part of In 5p lies far down, among the s bands, which pull its lower mark down to −13.5 eV, and can pull its centre too, which comes out at −6.22 eV, so neither is given as a value.", "Part of Sn 5p lies far down, among the s bands, which pull its lower mark down to −10.6 eV, and can pull its centre too, which comes out at −3.81 eV, so neither is given as a value."]}, "run_times": {"this_property": ["Our DFT code, r²SCAN+rVV10 single point with density of states (12 atoms, 192 k-points, 1,125-point k-mesh for the density of states): 41 s on 16 vCPUs (AMD EPYC)."]}}